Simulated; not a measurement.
{"formula": "HgPu(SO4)2", "space_group": "C2/m", "property": "Bader charges", "method": {"name": "r²SCAN+rVV10, with Bader's analysis of the density", "program": "our DFT code", "known_error": "In our tests on over 100 crystals, our DFT code's and VASP's mean charges of an element differed by 0.01 e in the median, and by about 0.3 e at most, in perchlorates, where our DFT code's match a calculation with all the electrons."}, "notes": ["A Bader charge is not an oxidation state: in a salt it's usually smaller, and in an alloy it also counts how the atoms share the space.", "Our own script averages the atoms' charges, and gives any maximum of the density on a bond between two like atoms of a non-metal or metalloid to those atoms.", "Electrons between the atoms, as in an electride, count as an atom's unless the density has a maximum there.", "The values leave out spin–orbit coupling.", "The remaining notes are on the crystal's structure and ground state.", "A partly filled 5f shell has several states in r²SCAN, and a calculation can end in one that is up to 0.1 eV per atom above the lowest, with another gap and another ranking of the magnetic orders. An order of the 5f electrons can distort a crystal far more here than it really does: in our tests it strained a cubic one by 3.5%.", "r²SCAN+rVV10 can give a metal moments that are too large, or that the real one lacks, and can choose the wrong order."], "caution": "The crystal's structure or ground state is in some doubt; see the notes after the results.", "structure": {"cell": {"a": 9.728, "b": 5.804, "c": 7.173, "beta": 91.38}, "sites": [["Hg", "2a", 0, 0, 0], ["Pu", "2c", 0, 0, 0.5], ["S", "4i", 0.3377, 0, 0.2587], ["O", "4i", 0.2041, 0, 0.3589], ["O", "4i", 0.3198, 0, 0.0605], ["O", "8j", 0.085, 0.2931, 0.6736]], "relaxed_in": "r²SCAN+rVV10", "starting_structure": "a calculated one from the Alexandria database"}, "values": {"mean_charges_e": {"Hg": 0.32, "Pu": 2.59, "S": 4.11, "O": -1.39}, "mean_basin_volumes_Å3": {"Hg": 32.4, "Pu": 16.9, "S": 3.6, "O": 16.8}}, "ground_state": {"method": "r²SCAN+rVV10", "program": "our DFT code", "energy_above_hull_meV_per_atom": 109, "magnetic_order": "ferromagnetic", "kind_of_order_is_decided_in_this_method": false}, "notes_on_the_results": {"notes": ["The basins leave out 6% of the cell, where the density is under 0.001 electrons per bohr³.", "The remaining notes are on the crystal's structure and ground state.", "The crystal's relaxation began in space group P-3m1 with 12 atoms in the primitive cell, and didn't keep that symmetry.", "The crystal's strongest bonds, judged by their lengths, formed layers before its relaxation, and now form a three-dimensional network.", "The ground state's moments on plutonium are the spins alone, without the orbital moments that spin–orbit coupling brings. The real moments on plutonium, and their order, may be quite different, or they may vanish.", "The magnetic order is undecided, since the lowest states are too close to rank with confidence.", "r²SCAN puts the filled 5f levels of plutonium too high and the empty ones too low, which can close a gap, and then makes its magnetic order unreliable. Such salts are usually insulators, so the real crystal may well have a gap."]}, "run_times": {"this_property": ["Our DFT code, r²SCAN+rVV10 single point with Bader charges (12 atoms, 480 k-points, spin-polarised): 2.1 min on 16 vCPUs (Intel Xeon)."]}}